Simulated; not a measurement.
{"formula": "ScVO4", "space_group": "Cmcm", "property": "quasiparticle band gap", "method": {"name": "G₀W₀ from r²SCAN with the DFT code's correction for the incomplete basis, without phonons or spin–orbit coupling", "program": "The DFT code, with the basis correction from", "known_error": "In our tests on 28 compounds of Ti, V or Cr, G₀W₀ from r²SCAN with the basis correction and the self-energy's diagonal alone missed 9 measured band gaps by 0.3 eV on average (by 6% in the median) and by 0.9 at worst, and was too wide in 7 and too narrow in 2. It lay from 0.27 eV below to 2.61 eV above the 19 measured optical gaps, which excitons can lower, and differed from them by 32% in the median. Spin–orbit coupling was included in 24 of those tests."}, "notes": ["Excitons absorb light below this gap: by some tens of meV in a covalent semiconductor, by up to several tenths of an eV in an oxide, and by 1 to 4 eV where molecular ions or separate groups, such as NO₂⁻ or VO₄³⁻, hold them.", "Coordinates of k are in the reciprocal axes of the conventional cell."], "caution": "Some of these results are doubtful; see the notes after them.", "structure": {"cell": {"a": 5.682, "b": 8.43, "c": 6.518}, "sites": [["Sc", "4a", 0, 0, 0], ["V", "4c", 0, 0.3599, 0.25], ["O", "8f", 0, 0.2449, 0.0433], ["O", "8g", 0.24, 0.9752, 0.25]], "relaxed_in": "r²SCAN", "starting_structure": "a calculated one from the Open Quantum Materials Database"}, "values": {"band_gap_eV": 5.02, "gap_type": "direct, or nearly so", "valence_top_at": "Γ", "conduction_bottom_at": "Γ", "least_direct_gap_eV": 5.02, "numerical_error_eV": 0.25, "quasiparticle_weight_at_valence_top": 0.74, "quasiparticle_weight_at_conduction_bottom": 0.75, "gap_between_the_same_states_in_r²SCAN_eV": 3.46, "gap_between_the_same_states_with_bare_exchange_eV": 15.6}, "measured": ["Measured on ScVO4 (I41/amd): optical gap 3.49 eV (77 K, lowest band of the luminescence excitation spectrum)."], "ground_state": {"method": "r²SCAN", "program": "dft", "energy_above_hull_meV_per_atom": 13, "band_gap_eV": 3.44, "magnetic_order": "none"}, "notes_on_the_results": {"notes": ["Other k-points, in another valley or along a flat band, lie so near an edge in energy that whether the gap is direct is too close to tell. Taken at face value, the valence band is 0.01 eV lower at the zone-boundary point k = (0, 0, 0.5) than at Γ.", "On 64 k-points, with the screening and the empty bands cut off at 100 eV, G₀W₀'s gap is an unconverged 5.27 eV between the final edge states. Extrapolating the mesh, from 32 and 64 points, changes that by −0.01 eV. The DFT code's own correction for the incomplete basis, taken from two further runs on that finer mesh, one without it and one with it and with the program's own choice of bands and screening cutoff, changes it by −0.25 eV. The numerical error is about ±0.25 eV, mostly from the basis. The basis's share of that error isn't measured for this crystal, but is taken as 40% of the correction, and at least 0.25 eV.", "The compact d levels of V converge very slowly with the basis in GW, so where they form a band edge, the gap rests on the DFT code's correction for that basis, and may be off by a few tenths of an eV. Its accuracy isn't established for V, where the error may be larger.", "As is usual, this G₀W₀ takes only the self-energy's diagonal, and linearises the quasiparticle equation. The weights Z are from the runs without the basis correction.", "The DFT code gives the quasiparticle levels and their correction for the basis, and our own scripts extrapolate them in k-points and interpolate them onto a denser mesh of k-points.", "The remaining notes are on the crystal's structure and ground state.", "The crystal lies 13 meV per atom above another structure of this formula, a measured one (COD 4501809) in space group I4_1/amd."]}, "run_times": {"this_property": ["G₀W₀@r²SCAN quasiparticle energies with their ground state (12 atoms, 32 k-points, 403 bands, 100 eV screening cutoff): 57 s on 4 vCPUs (Intel Xeon).", "G₀W₀@r²SCAN quasiparticle energies with their ground state (12 atoms, 64 k-points, 403 bands, 100 eV screening cutoff): 46 s on 16 vCPUs (Intel Xeon).", "r²SCAN single point with band energies (12 atoms, 60 k-points, bands at 17 k-points): 12 s on 4 vCPUs (Intel Xeon).", "G₀W₀@r²SCAN quasiparticle energies without the basis correction, with their ground state (12 atoms, 64 k-points, 403 bands, 100 eV screening cutoff): 59 s on 4 vCPUs (Intel Xeon).", "G₀W₀@r²SCAN quasiparticle energies with the basis correction, with their ground state (12 atoms, 64 k-points, 296 bands, 100 eV screening cutoff): 73 s on 4 vCPUs (Intel Xeon).", "Together these used 26 vCPU-minutes."]}}